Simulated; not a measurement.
{"formula": "Ca4Rh", "space_group": "Pm-3m", "property": "optical response and colour of a metal", "method": {"name": "r²SCAN", "program": "dft", "known_error": "In our tests on 21 metals, its reflectance near 633 nm missed the measured one by 4 percentage points in the median, but by 19 to 28 in copper, TiN and AuAl₂, and in an earlier test by 38 in VN."}, "notes": ["The spectrum is that of independent particles, without local fields or spin–orbit coupling. The free electrons' damping isn't calculated, but taken as 0.1 eV. The transitions between bands are smeared by 0.1 eV, and their lifetimes, which would smooth peaks and dips, are left out.", "A reflectance is a flat surface's at normal incidence, and the colour is that of its mirror reflection in daylight. They and ε are means over polarisations. The film is free-standing and has that mean ε, and the sunlight is AM1.5G. The sphere is far smaller than the wavelength, and a value for a range is a mean over photon energy. The dip is the lowest clear local minimum from 390 to 750 nm, and its place is only rough.", "The lowest plasmon is taken as the first energy at which ε₁ rises through zero with an ε₂ under 2, or under 5 if that zero is sharp. The strongest peak of energy loss can lie far higher."], "caution": "The crystal's structure or ground state is in some doubt; see the notes after the results.", "structure": {"cell": {"a": 5.59}, "sites": [["Ca", "1a", 0, 0, 0], ["Ca", "3c", 0, 0.5, 0.5], ["Rh", "1b", 0.5, 0.5, 0.5]], "relaxed_in": "r²SCAN", "starting_structure": "a calculated one from the Alexandria database"}, "values": {"unscreened_plasma_energy_of_free_electrons_eV": 3.76, "lowest_plasmon_eV": 5.34, "interband_onset_eV": null, "reflectance_percent": {"450 nm": 45, "550 nm": 61, "633 nm": 55, "650 nm": 55}, "permittivity_at_633_nm": {"ε1": -5.0, "ε2": 9.8}, "dip_in_reflectance": {"wavelength_nm": 460, "reflectance_percent": 44}, "interband_ε2": {"0.5 eV": 36, "0.75 eV": 30, "1 eV": 30, "1.25 eV": 19, "1.5 eV": 11, "2 eV": 9.7, "3 eV": 5.6, "5 eV": 2.1}, "plasmonic_quality_−ε1/ε2_at_633_nm": 0.51, "colour_CIELAB": {"L*": 81, "a*": -6, "b*": 11, "C*": 13}, "sunlight_absorbed_by_an_opaque_piece_percent": 37, "daylight_through_a_10_nm_film_percent": 46, "absorption_of_a_small_sphere_in_water_um2_per_um3": {"400 to 700 nm": 39, "700 to 1350 nm": 8.1}, "mean_interband_ε2_from_800_to_2500_nm": 25}, "ground_state": {"method": "r²SCAN", "program": "dft", "energy_above_hull_meV_per_atom": 56, "magnetic_order": "none"}, "notes_on_the_results": {"notes": ["With the transitions between bands, the lowest plasmon lies at 5.34 eV, where the mean ε₁ rises through zero and ε₂, with the free electrons' part, is 1.8.", "Up to 8 eV, the mean ε₂ of the transitions between bands has a local peak of 2.4 at 5.9 eV. It is already over 1 at 0.3 eV, the lowest energy that is looked at, so no onset is given. A clear window, in which it stays under 1 just above the plasmon, is looked for only where the plasmon lies under 5 eV.", "Between 0.5 and 5 eV, a small sphere of it in water absorbs with its most prominent peak at 3.92 eV, where its cross-section for each volume is 184 μm² per μm³ and ε is −2.7 + 1.9i. The sphere's plasmon needs ε₁ near −3.5 and a small ε₂.", "The remaining notes are on the crystal's structure and ground state.", "Another structure of this formula, one from Alexandria in space group Cmce, lies 27 meV per atom below the crystal."]}, "run_times": {"this_property": ["r²SCAN single point with independent-particle optics (5 atoms, 500 k-points, 102 bands, k·p interpolation between the k-points): 34 s on 4 vCPUs (Intel Xeon)."]}}